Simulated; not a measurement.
{"formula": "Y2Mg2Cu", "space_group": "Ibam", "property": "optical response and colour of a metal", "method": {"name": "r²SCAN", "program": "dft", "known_error": "In our tests on 21 metals, its reflectance near 633 nm missed the measured one by 4 percentage points in the median, but by 19 to 28 in copper, TiN and AuAl₂, and in an earlier test by 38 in VN."}, "notes": ["The spectrum is that of independent particles, without local fields or spin–orbit coupling. The free electrons' damping isn't calculated, but taken as 0.1 eV. The transitions between bands are smeared by 0.1 eV, and their lifetimes, which would smooth peaks and dips, are left out.", "A reflectance is a flat surface's at normal incidence, and the colour is that of its mirror reflection in daylight. They and ε are means over polarisations. The film is free-standing and has that mean ε, and the sunlight is AM1.5G. The sphere is far smaller than the wavelength, and a value for a range is a mean over photon energy.", "r²SCAN puts the filled d bands of Cu too high, so any transitions from them begin too low, in a true metal by some tenths of an eV.", "The lowest plasmon is taken as the first energy at which ε₁ rises through zero with an ε₂ under 2, or under 5 if that zero is sharp. The strongest peak of energy loss can lie far higher. Over 8 eV ε₁ often grazes zero, so the plasmon can be many eV wide, and another zero could have counted. Its energy hasn't been tested against measurement."], "structure": {"cell": {"a": 6.431, "b": 13.638, "c": 5.513}, "sites": [["Y", "8j", 0.1738, 0.1734, 0], ["Mg", "8j", 0.1642, 0.423, 0], ["Cu", "4a", 0, 0, 0.25]], "relaxed_in": "r²SCAN", "starting_structure": "a calculated one from the Alexandria database"}, "values": {"unscreened_plasma_energy_of_free_electrons_eV": 2.61, "least_unscreened_plasma_energy_over_polarisations_eV": 2.48, "polarisation_of_plasmon_and_onset": "along c", "lowest_plasmon_eV": 11.39, "interband_onset_eV": null, "reflectance_percent": {"450 nm": 60, "550 nm": 64, "633 nm": 64, "650 nm": 64}, "permittivity_at_633_nm": {"ε1": -10, "ε2": 19}, "interband_ε2": {"0.5 eV": 86, "0.75 eV": 56, "1 eV": 42, "1.25 eV": 38, "1.5 eV": 29, "2 eV": 18, "3 eV": 9.0, "5 eV": 3.9}, "plasmonic_quality_−ε1/ε2_at_633_nm": 0.54, "colour_CIELAB": {"L*": 84, "a*": 0, "b*": 3, "C*": 3}, "sunlight_absorbed_by_an_opaque_piece_percent": 35, "daylight_through_a_10_nm_film_percent": 27, "width_of_hyperbolic_range_eV": 0.0, "absorption_of_a_small_sphere_in_water_um2_per_um3": {"400 to 700 nm": 19, "700 to 1350 nm": 4.8}, "mean_interband_ε2_from_800_to_2500_nm": 48}, "ground_state": {"method": "r²SCAN", "program": "dft", "energy_above_hull_meV_per_atom": 78, "magnetic_order": "none"}, "notes_on_the_results": {"notes": ["The free electrons' plasma energy is 2.61 eV (2.5 along a, 2.5 along b and 2.8 along c). The plasmon is given for light polarised along c, where the crystal conducts best. That polarisation's ε₁ first rises through zero at 0.35 eV, but with an ε₂ of 84 that is too damped to count as a plasmon. The lowest zero that is sharp, or has little loss, is the plasmon at 11.39 eV.", "For light polarised along c, the ε₂ of the transitions between bands is already over 1 at 0.3 eV, the lowest energy that is looked at, so no onset is given. A clear window, in which it stays under 1 just above the plasmon, is looked for only where the plasmon lies under 5 eV.", "At 633 nm, by axis, ε is −2.9 + 17i along a, −7.8 + 19i along b and −20 + 21i along c. Depending on the polarisation, it reflects 54% along a, 62% along b and 75% along c, a contrast of 21 points.", "The absorption of a small sphere of it in water has no strong, clear peak between 0.5 and 5 eV, but rises to 133 μm² per μm³ by 5 eV. The sphere's plasmon needs ε₁ near −3.5 and a small ε₂.", "From 0.35 eV to 1.11 eV, ε₁ is negative for one polarisation and positive for another. But to count as hyperbolic it has to be larger in size than ε₂ in both, and no such range is 0.05 eV wide. Within that stretch it comes nearest at 0.47 eV, where ε is 13 + 90i along a, −33 + 104i along b and 23 + 84i along c."]}, "run_times": {"this_property": ["r²SCAN single point with independent-particle optics (10 atoms, 240 k-points, 120-point k-mesh for the optics, 150 bands, k·p interpolation between the k-points): 87 s on 4 vCPUs (AMD EPYC)."]}}